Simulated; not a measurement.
{"formula": "C12H11CdCl2N5O3", "space_group": "P-1", "property": "effective masses", "method": {"name": "r²SCAN+rVV10 without spin–orbit coupling or phonons, as the bare bands' conductivity masses, averaged over each edge's carriers at 300 K", "program": "The DFT code and BoltzTraP2 26.3.1"}, "notes": ["A carrier's mass is the harmonic mean over directions.", "The distance to the next band is the least at one k-point, among the states within 0.1 eV of the edge.", "A density-of-states mass gives the effective density of states at 300 K, and can lie under the conductivity mass where a band isn't parabolic.", "Values are capped at 50 mₑ. A heavier mass is only rough, and the interpolation's noise can make it far too light.", "Coordinates of k are in the reciprocal axes of the conventional cell.", "The remaining notes are on the crystal's structure and ground state.", "The gap in r²SCAN+rVV10 is typically 20 to 30% too narrow, by our tests."], "caution": "Some of these results are doubtful; see the notes after them.", "structure": {"cell": {"a": 7.153, "b": 9.149, "c": 11.325, "alpha": 82.58, "beta": 90.02, "gamma": 88.43}, "sites": [["Cd", "2i", 0.2498, 0.4171, 0.4957], ["C", "2i", 0.0755, -0.0003, 0.7284], ["C", "2i", 0.1076, 0.144, 0.6801], ["C", "2i", 0.1283, 0.8873, 0.6631], ["C", "2i", 0.2132, 0.9217, 0.5531], ["C", "2i", 0.2231, 0.5755, 0.076], ["C", "2i", 0.2272, 0.4652, 0.0018], ["C", "2i", 0.2421, 0.0693, 0.511], ["C", "2i", 0.3167, 0.5173, 0.8956], ["C", "2i", 0.3318, 0.8314, 0.0662], ["C", "2i", 0.3369, 0.1101, 0.3976], ["C", "2i", 0.367, 0.6598, 0.9068], ["C", "2i", 0.4713, 0.7624, 0.8233], ["O", "2i", 0.0862, 0.2894, 0.1288], ["O", "2i", 0.1642, 0.2381, 0.9527], ["O", "2i", 0.5039, 0.8901, 0.8353], ["N", "2i", 0.1548, 0.3224, 0.0296], ["N", "2i", 0.1873, 0.1776, 0.5743], ["N", "2i", 0.3072, 0.6928, 0.0175], ["N", "2i", 0.3727, 0.2472, 0.3692], ["N", "2i", 0.4676, 0.3042, 0.2734], ["H", "2i", 0.0103, 0.9755, 0.8147], ["H", "2i", 0.0692, 0.2366, 0.7268], ["H", "2i", 0.1026, 0.7737, 0.6969], ["H", "2i", 0.1651, 0.5759, 0.164], ["H", "2i", 0.2569, 0.836, 0.5002], ["H", "2i", 0.2589, 0.9215, 0.0109], ["H", "2i", 0.2756, 0.8182, 0.156], ["H", "2i", 0.3383, 0.4559, 0.8215], ["H", "2i", 0.3775, 0.0249, 0.3436], ["H", "2i", 0.4796, 0.8558, 0.0693], ["H", "2i", 0.4841, 0.4142, 0.2739], ["Cl", "2i", 0.0463, 0.5256, 0.648], ["Cl", "2i", 0.433, 0.6217, 0.3687]], "relaxed_in": "r²SCAN+rVV10", "starting_structure": "a measured one from the Crystallography Open Database"}, "values": {"electron_mass_mₑ": 24, "electron_masses_by_direction_mₑ": {"at 20° from the normal to the ac plane": 13, "at 29° from the normal to the bc plane": 37, "at 11° from [101]": 45}, "electron_density_of_states_mass_mₑ": 12, "effective_density_of_conduction_states_at_300_K_per_cm3": 9.9e+20, "conduction_bottom_at": "zone-boundary point k = (0.5, 0.5, 0)", "distance_to_the_next_conduction_band_eV": 0.17, "hole_mass_mₑ": 2.5, "hole_masses_by_direction_mₑ": {"at 30° from [11−1]": 1.0, "at 4° from [1−11]": 4.3, "at 12° from [011]": "over 50"}, "hole_density_of_states_mass_mₑ": 4.8, "effective_density_of_valence_states_at_300_K_per_cm3": 2.7e+20, "valence_top_at": "zone-boundary point k = (0.5, 0, 0)", "distance_to_the_next_valence_band_eV": 0.06}, "ground_state": {"method": "r²SCAN+rVV10", "program": "dft", "energy_above_hull_meV_per_atom": 327, "magnetic_order": "none"}, "notes_on_the_results": {"notes": ["The conduction band comes within 0.02 eV of its bottom at the zone-boundary point k = (0.5, 0.5, 0.5) too.", "The valence band comes within 0.02 eV of its top at the zone-boundary point k = (0.5, 0.5, 0.5) too.", "Holes, whose edge lies at the zone-boundary point k = (0.5, 0, 0): 1.02 mₑ at 30° from [11−1], 4.31 at 4° from [1−11] and 840 at 12° from [011], with a harmonic mean of 2.47. Their band comes within 0.02 eV of that edge at the zone-boundary point k = (0.5, 0.5, 0.5), where the gap counts as direct. Their density-of-states mass, with all bands and valleys, is 4.83 mₑ. At the edge's own wavevector, the next band lies 0.40 eV lower. Among the states within 0.1 eV of the edge, that vertical distance falls to about 0.06 eV.", "The remaining notes are on the crystal's structure and ground state.", "Its volume ends 6% smaller than in the measured structure from which it began. The calculation leaves out thermal and zero-point expansion."], "on_the_method": {"known_error": "We have no test on bands as narrow as its electrons', whose masses depend strongly on the functional, and whose real carriers often hop as small polarons, while in our tests the holes' masses of nine semiconductors were 13% off HSE06's."}}, "run_times": {"this_property": ["r²SCAN+rVV10 single point with band energies, 6 runs (68 atoms, 18 k-points): from 14 s (bands at 2 k-points) to 4.9 min (bands at 320 k-points) on 16 vCPUs, summing to 9.9 min.", "BoltzTraP2, band interpolation and Boltzmann transport (68 atoms, 7 bands, 552 irreducible k-points): 5 s on 4 vCPUs (AMD EPYC).", "Together these used 2.7 vCPU-hours."]}}